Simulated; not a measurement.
{"formula": "BaCu2GeS4", "space_group": "P3_121", "property": "point defect", "of": {"defect": "Cu on Ge's site"}, "method": {"name": "HSE06 supercell at one k-point, with the atoms held where r²SCAN left them after a search in PBEsol, and corrected for its size, with a higher spin's energy counted from its closed shell's by a second code", "program": "VASP 6.6.1, with our DFT code for the band gap and the permittivities, our DFT code for the energy of a higher spin against its closed shell, and pydefect 0.10.1 for the correction", "known_error": "This sort of defect wasn't checked systematically, but donors' levels deeper than 0.1 eV were 0.3 eV from measured ones on average, and anion vacancies' 0.5 eV. None of those checks against measurement had a state whose energy was counted from its closed shell's by a second code, as one is here."}, "notes": ["Charges from +3 to −3 were calculated, in a supercell of 72 atoms whose images lie 10.8 Å apart. There, at one mean-value k-point, away from Γ, VASP relaxed 22 defect structures with PBEsol, and then, with r²SCAN, the best at each charge that the defect held. A relaxation stops, often at its first step in the second functional, once it is predicted to gain under 4 meV more in the first or 8 meV in the second, and that gain is counted. One that runs out of steps may have up to 50 meV left. The size correction (after Kumagai and Oba) uses a static permittivity of 10.3 to 10.4 by axis.", "The remaining notes are on the crystal's structure and ground state.", "A measured crystal that otherwise matches it is reported with a distortion to a lower symmetry, which the calculated one lacks.", "r²SCAN puts Cu's and Ag's filled d levels too high, so such a compound's gap is typically 0.6 to 1.1 eV too narrow, and can close."], "caution": "Some of these results are doubtful; see the notes after them.", "structure": {"cell": {"a": 6.229, "c": 15.446}, "sites": [["Ba", "3a", 0.4318, 0, "1/3"], ["Cu", "6c", 0.0684, 0.4218, 0.4221], ["Ge", "3b", 0.2886, 0, "5/6"], ["S", "6c", 0.0461, 0.5306, 0.0528], ["S", "6c", 0.0944, 0.7632, 0.498]], "relaxed_in": "r²SCAN", "starting_structure": "a measured one from the Crystallography Open Database"}, "values": {"host_band_gap_eV": 2.39, "stable_charges": null, "transition_levels": [{"charges": "0/-1", "above_valence_band_eV": null, "below_conduction_band_eV": null}, {"charges": "-1/-2", "above_valence_band_eV": 1.03, "below_conduction_band_eV": 1.36}, {"charges": "-2/-3", "above_valence_band_eV": 2.18, "below_conduction_band_eV": 0.21}]}, "ground_state": {"method": "r²SCAN", "program": "our DFT code", "energy_above_hull_meV_per_atom": 0, "magnetic_order": "none"}, "notes_on_the_results": {"notes": ["VASP then ran HSE06 on seven of the defect's structures and on the perfect cell, with the atoms held. Those are the states that were stable in r²SCAN or might become so, with any other spin that lay lowest in PBEsol but that neither of the two could hold, and the hybrid hasn't tested any other charge. The valence-band top is the perfect cell's highest level, moved by r²SCAN's step from its k-point to the true top, and the gap of 2.4 eV is HSE06's by our DFT code.", "A charge of +2 isn't counted, since its last carriers may belong to the host, and stay near the defect only in so small a cell. But it may be a real state of the defect.", "A charge between +2 and 0 may be stable too. (−1/−2) lies 1.03 eV above the valence-band top and 1.36 eV below the conduction-band bottom. (−2/−3) lies 2.18 eV above the valence-band top and 0.21 eV below the conduction-band bottom.", "At a charge of −3, it has 4 S at 2.30 Å, where Ge had 4 S at 2.24 Å. At a charge of −2, with one unpaired electron and 49% of the atoms' spin on one Cu, it has 4 S at 2.26 to 2.31 Å, where Ge had 4 S at 2.24 Å. At a charge of −1, with two unpaired electrons and 47% of the atoms' spin on one Cu and two S, it has 4 S at 2.24 to 2.29 Å, where Ge had 4 S at 2.24 Å. At a charge of 0, with one unpaired electron and 51% of the atoms' spin on two Cu and two S, it has 4 S at 2.24 to 2.29 Å, where Ge had 4 S at 2.24 Å. At a charge of +2, with one unpaired electron and 56% of the atoms' spin on three Cu and two S, it has 4 S at 2.16 to 2.28 Å, where Ge had 4 S at 2.24 Å, and 2 S atoms have moved 0.8 to 0.9 Å off their sites, and two S have formed a bond of 2.13 Å.", "Where a closed shell's last filled and first empty orbitals lay close in energy and were at least partly localised, our DFT code relaxed it in r²SCAN both without spin and as a triplet. For the charge of −1, where they lay 0.20 eV apart, the triplet was then relaxed in VASP too, and there it lies 0.01 eV higher than the closed shell. So the spin at −1 is unsure in r²SCAN. Our DFT code then ran HSE06 on both spins, each held at its own structure in r²SCAN. The higher spin's energy is VASP's for the closed shell plus our DFT code's difference, and its atoms' spins are our DFT code's, by Hirshfeld's partition. In HSE06 the triplet at −1 is 0.08 eV lower than the closed shell, and takes its place. That is too near for HSE06 to settle the spin. No state with opposed spins and no net moment was sought.", "Where Cu has a partly filled d or f shell, its levels are less sure, since its structures and spins come from semilocal functionals, and a hybrid too can misplace such a shell. That near the conduction-band bottom, and at so high a charge, (−2/−3) may not lie in the gap at all, given the error of the correction for the cell's size.", "Each charge's spin was chosen at a k-point that splits degenerate levels, and in PBEsol unless another came close there or a triplet was run as above, so a higher one may be the true one. Only the nearest neighbours are listed, so longer bonds may be left out.", "In r²SCAN another spin lay about as low at a charge of 0. The hybrid may not have been run with that spin, so such a charge may be more stable than it seems here.", "With two or more holes, this defect may have a lower structure than the search found, since the atoms around it can then bond or move in more ways than were tried. So the values that this is likeliest to change aren't given, and the others are for the structures that were found.", "The remaining notes are on the crystal's structure and ground state.", "The crystal's relaxation began in space group P3_1 with 24 atoms in the primitive cell, and ended within 0.03 Å of the higher symmetry of space group P3_121."]}, "run_times": {"this_property": ["Our DFT code, r²SCAN single point (24 atoms, 36 k-points): 27 s on 4 vCPUs (Intel Xeon Platinum 8259CL).", "Our DFT code, HSE06 single point with band energies (24 atoms, 36 k-points, bands at 1 k-point): 4.3 min on 16 vCPUs (AMD EPYC).", "Our DFT code, r²SCAN single point with band energies (24 atoms, 50 k-points, bands at 4 k-points): 38 s on 4 vCPUs (Intel Xeon Platinum 8488C).", "Our DFT code, r²SCAN DFPT Γ-point phonons, permittivity and Born charges with their ground state (24 atoms, 50 k-points, further k-points of its own for the field's response): 4.0 min on 16 vCPUs (AMD EPYC).", "pydefect, finite-size charge corrections, 41 runs: 2 to 7 s each on 4 vCPUs, summing to 97 s.", "Our DFT code, r²SCAN relaxation of a supercell's atoms, to compare its spins, 2 runs (72 atoms, 1 k-point): 64 s (2 steps) and 3.3 min (spin-polarised, 3 steps) on 4 vCPUs (Intel Xeon).", "Our DFT code, HSE06 single point of a supercell, to compare its spins, 2 runs (72 atoms, 1 k-point): 2.8 min and 16 min (spin-polarised) on 4 vCPUs (Intel Xeon).", "Its runs, timed or not, include those on the perfect crystal, and the semilocal search for the defect's structures."]}}